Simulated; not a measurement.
{"formula": "BaLaAgSe3", "space_group": "Pnma", "property": "refractive index and optical absorption", "method": {"name": "r²SCAN+rVV10 by independent particles, moved to HSE06's gap, without excitons, local fields, phonons or spin–orbit coupling", "program": "dft", "known_error": "In our tests on 54 crystals with direct gaps over 1.2 eV, it missed the refractive index measured below the gap by 3% on average, while Abbe numbers were about a quarter too high, and absorption near the edge was often only half the measured."}, "notes": ["r²SCAN+rVV10 misplaces the f levels of La, so the transitions from or to them are unreliable.", "The onsets share the error of HSE06's gap. In our tests on 80 compounds of Cu or Ag, HSE06 missed the measured gap by 0.35 eV on average, and was usually too narrow.", "The remaining notes are on the crystal's structure and ground state.", "r²SCAN+rVV10 puts Cu's and Ag's filled d levels too high, so such a compound's gap is typically 0.6 to 1.1 eV too narrow, and can close."], "caution": "Some of these results are doubtful; see the notes after them.", "values": {"refractive_index_at_long_wavelengths": 2.63, "electronic_permittivity": 6.92, "refractive_index_at_589_nm": 2.91, "refractive_index_at_589_nm_by_polarisation": {"along a": 2.91, "along b": 2.89, "along c": 2.92}, "birefringence_at_long_wavelengths": 0.023, "birefringence_at_589_nm": 0.027, "abbe_number": null, "onset_of_direct_absorption_at_1_per_μm_eV": 2.28, "onset_above_band_gap_eV": 0.24, "onset_of_direct_absorption_at_10_per_μm_eV": 3.07, "direct_absorption_at_589_nm_per_μm": 0.05, "efficiency_of_an_ideal_solar_cell_0.5_μm_thick_by_direct_absorption_percent": 14.7}, "structure": {"cell": {"a": 11.856, "b": 4.519, "c": 12.429}, "sites": [["Ag", "4c", 0.2461, 0.25, 0.2159], ["Ba", "4c", 0.3122, 0.25, 0.5029], ["La", "4c", 0.4896, 0.25, 0.8145], ["Se", "4c", 0.0386, 0.25, 0.1455], ["Se", "4c", 0.2233, 0.25, 0.815], ["Se", "4c", 0.3996, 0.25, 0.0595]], "relaxed_in": "r²SCAN+rVV10", "starting_structure": "a calculated one from the Open Quantum Materials Database"}, "ground_state": {"method": "r²SCAN+rVV10", "program": "dft", "energy_above_hull_meV_per_atom": 26, "magnetic_order": "none"}, "notes_on_the_results": {"notes": ["Every transition is moved up by 0.42 eV, which makes the least direct gap 2.04 eV, as in HSE06. That is also its band gap.", "The transition across r²SCAN+rVV10's least direct gap, at Γ, is forbidden or nearly so: its Kane energy 2|p|²/m is under 0.01 eV. The first transition at that point whose mean Kane energy is 1 eV or more lies 0.90 eV higher.", "Some polarisation reaches 1 per μm at 2.24 eV, and at 2.52 eV all of them do, a spread of 0.28 eV. By axis, it is first reached at 2.39 eV along a, 2.52 eV along b and 2.24 eV along c.", "Up to 9 eV, the mean ε₂, smoothed by 0.1 eV, has a peak of 9.1 at 5.1 eV.", "Light of 589 nm lies above the direct gap, so the index there is the real part of a complex one, which we haven't tested and which can change fast with the wavelength. The mean index rises by 0.2745 from 656 to 486 nm, for an Abbe number of 7.0, which doesn't count, since the crystal absorbs at or near those wavelengths.", "Sunlight (AM1.5G) offers 13.6 mA/cm² above the band gap of 2.04 eV, of which a film 500 nm thick on a mirror, with no reflection at its front, absorbs 9.2. With only the radiative loss of a perfect absorber with that gap, a film's efficiency would be 14.7%.", "The remaining notes are on the crystal's structure and ground state.", "The crystal lies 26 meV per atom above another structure of this formula, one built by analogy with a form of BaYAgSe₃, in space group Cmcm."]}, "run_times": {"this_property": ["HSE06 single point with band energies (24 atoms, 20 k-points, bands at 3 k-points): 71 s on 32 vCPUs (Intel Xeon).", "r²SCAN+rVV10 single point with independent-particle optics (24 atoms, 24 k-points, 12-point k-mesh for the optics, 362 bands, k·p interpolation between the k-points): 8.8 min on 4 vCPUs (Intel Xeon).", "r²SCAN+rVV10 single point with independent-particle optics (24 atoms, 24 k-points, 1 k-point for the optics, 112 empty bands): 2.9 min on 4 vCPUs (Intel Xeon).", "Together these used 85 vCPU-minutes."]}}